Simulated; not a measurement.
{"material": "amorphous Al₆₀La₄₀ oxynitride with 44% N", "nominal_atomic_percent": {"Al": 26.91, "La": 17.94, "N": 24.26, "O": 30.88}, "how_its_cells_were_made": "The learned potential PET-MAD-S 1.6 cooled 6 melts of about 97 atoms (starting temperature 3300 to 4000 K) at 73 to 87 K/ps, with its pressure corrected to DFT's, to 45% of their starting temperature, and then to 300 K in a few ps. VASP, in r²SCAN+rVV10 without spin, then relaxed each glass's atoms and volume at 0 K. Springs kept the hot anions from pairing. So fast a quench leaves more disorder than a real glass has, and the composition may really crystallise or unmix.", "cell": "Number 1 of 6. One cell's values scatter about the glass's.", "atoms_in_the_cell": {"Al": 26, "La": 18, "N": 24, "O": 30}, "structure": {"method": "A learned potential's quench, last relaxed in r²SCAN+rVV10 by our DFT code.", "cubic_cell_side_angstrom": 11.216, "positions_angstrom": {"Al": [[1.84, 3.56, 10.76], [10.74, 7.6, 2.99], [5.48, 9.35, 5.36], [6.66, 8.53, 9.81], [6.6, 3.42, 2.92], [4.51, 4.87, 3.24], [4.11, 11.11, 8.14], [8.84, 2.93, 4.88], [9.32, 1.55, 7.04], [9.52, 6.42, 9.15], [0.08, 3.4, 7.99], [8.34, 7.09, 0.62], [6.58, 11.15, 7.8], [5.32, 7.42, 1.17], [9.28, 0.99, 3.31], [4.91, 6.63, 9.08], [0.19, 2.95, 4.81], [7.61, 7.36, 7.02], [10.95, 10.38, 2.66], [9.27, 4.77, 6.53], [3.1, 2.21, 3.3], [0.99, 1.73, 1.97], [8.03, 4.24, 0.02], [0.32, 8.7, 11.19], [10.7, 8.06, 6.59], [3.71, 9.02, 10.81]], "La": [[0.97, 0.38, 6.06], [3.37, 3.05, 7.8], [1.19, 5.6, 5.35], [1.48, 6.42, 9.03], [4.9, 6.3, 5.92], [9.34, 9.89, 8.95], [1.64, 0.54, 9.95], [5.76, 0.88, 10.56], [3.18, 10.19, 3.38], [7.11, 10.0, 2.09], [10.79, 4.58, 2.01], [2.37, 6.91, 1.7], [5.65, 1.6, 5.31], [9.5, 1.43, 11.05], [4.97, 4.07, 0.26], [8.76, 9.84, 5.39], [6.8, 3.81, 8.24], [7.87, 6.46, 3.73]], "N": [[9.55, 6.62, 2.0], [7.76, 2.17, 3.62], [10.33, 5.06, 8.02], [6.96, 7.65, 1.84], [3.7, 10.56, 9.87], [8.27, 5.85, 10.4], [4.71, 3.04, 2.83], [1.12, 3.27, 6.38], [0.34, 8.83, 1.83], [5.37, 1.36, 8.1], [1.34, 2.98, 3.32], [9.22, 7.79, 7.73], [8.41, 3.09, 6.64], [6.84, 10.26, 9.33], [10.61, 0.91, 2.02], [5.07, 7.76, 10.53], [4.45, 5.91, 1.73], [6.89, 8.18, 5.53], [10.14, 1.51, 5.03], [10.65, 1.62, 8.36], [9.11, 10.33, 3.2], [10.03, 4.4, 4.71], [8.14, 0.17, 6.99], [6.98, 2.94, 10.4]], "O": [[11.14, 10.28, 10.5], [0.8, 6.36, 3.22], [10.81, 7.46, 10.07], [10.27, 7.78, 4.8], [3.6, 6.66, 7.89], [7.74, 5.71, 6.44], [4.91, 4.91, 9.34], [1.42, 3.92, 9.1], [7.62, 0.44, 0.68], [7.16, 4.39, 1.58], [4.1, 8.9, 1.42], [3.43, 1.13, 4.71], [5.16, 10.32, 6.85], [0.97, 7.25, 6.94], [4.03, 8.51, 4.86], [2.59, 0.67, 7.74], [0.96, 10.49, 4.0], [5.8, 10.63, 4.14], [10.82, 9.82, 6.81], [2.6, 0.95, 2.04], [6.15, 4.89, 4.01], [2.06, 8.23, 10.78], [3.33, 2.64, 10.42], [8.2, 8.54, 10.75], [1.7, 5.1, 0.35], [5.01, 3.84, 6.49], [6.38, 7.34, 8.32], [3.37, 5.5, 4.4], [0.85, 2.34, 0.28], [9.57, 3.54, 0.44]]}}, "density": {"method": "The volume that VASP's r²SCAN+rVV10 gave after the learned potential's quench.", "known_error": "It was 4% from the measured density (root mean square) in 45 oxide glasses and dense films.", "g_per_cm3": 4.73}, "thermal_conductivity": {"method": "Calculated by the harmonic theory of Allen and Feldman, in r²SCAN+rVV10 without spin, by our plane-wave PAW DFT code. That relaxed the cell's atoms again at its volume, to 0.003 eV/Å, and found its force constants by perturbation theory, at 500 eV and Γ. They were interpolated to 4×4×4 wavevectors, with the long-ranged forces of the Born charges. A mode's diffusivity sums its couplings to the others by the heat flux, and we gave that sum's delta function a Gaussian's standard deviation of 1.2 meV, which is four spacings of the lower half of the modes. The modes have Bose–Einstein statistics, and the structure is frozen at every temperature. Anharmonicity, the long free paths of sound waves, any electrons' heat and a film's interfaces are left out.", "known_error": "It usually reads low, and it failed its check on films. For about 55 bulk oxide glasses at room temperature, it gave a median 0.8 of the measured value, and 0.65 to 1.1 for eight in ten. About a quarter of those were measured as diffusivities, which we multiplied by our own heat capacities. For 19 oxide and nitride films the median was 0.8 too, but that range was 0.5 to 1.6, and it predicted the changes between one laboratory's films no better than assuming none. In–Zn and In–Ga–Zn oxides read 0.45 to 0.75, and no oxide of Hf or Zr could be checked. Other temperatures are nearly unchecked, and the cold values can be much lower still, as Si₃N₄'s was at 100 K.", "at_300_k_w_per_m_k": 0.754, "along_x_y_and_z_at_300_k_w_per_m_k": [0.782, 0.712, 0.767], "by_temperature_w_per_m_k": {"100 K": 0.345, "150 K": 0.495, "200 K": 0.61, "250 K": 0.694, "300 K": 0.754, "400 K": 0.83, "500 K": 0.872, "600 K": 0.898}}, "dielectric_response": {"method": "Perturbation theory in r²SCAN+rVV10 by our DFT code, on a shifted 2×2×2 mesh, with the ions' part from the harmonic modes at Γ. One soft mode can dominate that part in a cell.", "known_error": "These weren't themselves checked against measurements. In 356 oxide cells both constants were a median 2% above those of a method in VASP, whose static constant erred by about 25% against measured oxides. That one was 1.6 to 1.8 times too high for five of nine films with much La or Zr, and only 0.4 to 0.6 of the four highest measured constants, those of Nb₂O₅, SrTa₂O₆, LaLuO₃ and a bismuth borate.", "electronic_dielectric_constant": 4.37, "static_dielectric_constant": 18.2, "mean_born_charges_e": {"Al": 2.49, "La": 4.0, "N": -2.7, "O": -2.39}}, "run_times": ["r²SCAN+rVV10 relaxation, perturbation theory with a field and Allen–Feldman sums in our DFT code (98 atoms): 522 s on 16 vCPUs (AMD EPYC)."]}